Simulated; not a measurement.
{"step": "SiH2OCH(CH2N(CH3)2)(CH3)* → SiHOCH(CH2N(CH3)2)(CH3)* + H*", "face": "NiSi(111)", "about": "Part of a network of reactions for the thermal atomic layer deposition of NiSi on itself. The slab was cut from the crystal at rev-vdW-DF2's lattice (a = 5.156, b = 3.364, c = 5.600 Å), and is 8.2 Å thick, with its lowest 57% of atoms held and Ni and Si outermost. In rev-vdW-DF2 it had the lowest surface energy, by only 1 to 3%, of 39 endings of 9 low-index faces that aren't polar, each in its smallest cell, at chemical potentials midway between those of the film's equilibria with its two neighbouring solids. In rev-vdW-DF2's tests of this slab with Cl, CO and an adatom, a finer k-mesh than the energies' moved an energy of adsorption by up to 0.01 eV (0.8%), a wider cell (where the site was the same) by 0.009 eV (0.7%), and more held layers by 0.03 eV (2.3%), where the percentages are of those energies' mean size.", "method": "Plane-wave PAW DFT in our DFT code. rev-vdW-DF2 made the structures and vibrations, from starts that learned potentials proposed, and r²SCAN+rVV10, optB88-vdW and RPBE are single points on those structures. optB88-vdW is close kin to rev-vdW-DF2, so their agreement shows little, and RPBE has no dispersion, so it binds large fragments too weakly. A star marks what is adsorbed. Each fragment is alone in its cell on a clean face, where a film that grows is crowded and rough. Energies are electronic, with no zero-point energy unless they say so. The slab is Ni42Si48, with its lowest 51 atoms held, in a cell of 1.16 nm² by 25 Å, with a dipole correction. Its k-mesh is 2×2 shifted for structures and 3×3 shifted for energies, which are extrapolated from a Gaussian smearing of 0.2 eV. Each energy had a search for lower electronic states. rev-vdW-DF2's also tested for a magnet, and the other methods have spin only where it found one. Wavenumbers are with the slab held still, so by the reduced mass the stretch of a bond to one of its atoms is too low, by up to about half where that atom is much the lighter. Reactants and products are each at their lowest found, and apart, from runs that aren't among those timed here. Atoms count as bonded within 1.22 times the sum of their covalent radii plus 0.1 Å, and hollows of different stacking aren't told apart.", "search": "The learned potential PET-MAD began 18 scans and 40 guesses with the bonds half made, and refined the lowest, which it also tried at 24 other places. Another learned potential climbed from 32 copies of the lowest tops. DFT tried 3 of the lowest paths, and a lower one may exist. Moves between sites and conformers are taken to be faster than the step. One calculator jumped between all these structures, which is the likely cause of any warning on its trajectory's energy.", "known_errors": ["Against 15 barriers of small molecules on Ru, Rh, Ir and NiAl, derived from measurements (three are those of functionals that match molecular beams, one of them RPBE), the mean absolute error was 0.41 eV (46% of the mean size) in rev-vdW-DF2, 0.50 (55%) in r²SCAN+rVV10, 0.35 (39%) in optB88-vdW and 0.16 (18%) in RPBE. On average rev-vdW-DF2 put the 7 from the gas 0.56 eV (77%) too low, the 5 splittings on the surface 0.29 eV (31%) too low and the 3 recombinations 0.28 eV (22%) too high. In rev-vdW-DF2, 29 differences between them of over 0.2 eV (0.87 on average) were 58% off, and 86% had the right sign. So rev-vdW-DF2 missed our pass mark (0.2 eV and 25%, with differences under 50% off and 85% right in sign). RPBE met it. Trends between faces are barely tested. No measured case had a halogen, a precursor or a large ligand, or was on Mo or a silicide.", "A random 162 steps were searched again on PET-MAD alone, about three times as hard and from another seed. In rev-vdW-DF2 its top was over 0.1 eV lower (about 14% of a typical barrier) in 24, and that much higher in 11. Only 10 of the lower ones were converged saddles that lead to the products, and those were at most 0.5 eV lower.", "As a test of the program alone, VASP made r²SCAN+rVV10 single points on the same structures for 1099 steps of smaller fragments without spin. Its barriers differed from our DFT code's by a mean 0.004 eV (0.6% of their mean size), and by at most 0.03."], "outcome": "The top is a saddle that was converged on DFT's forces, with a negative curvature along its mode. DFT relaxations from its two sides gave the structures before and after it. Those could stop at 0.05 eV/Å, so either may be a shelf and no true minimum.", "top_above_the_reactants_eV": {"rev-vdW-DF2": 0.3, "r²SCAN+rVV10": 0.22, "optB88-vdW": 0.36, "RPBE": 0.24, "range": "0.14 eV, 50% of their mean size (0.14 eV without RPBE)"}, "reaction_energy_eV": {"rev-vdW-DF2": -0.42, "r²SCAN+rVV10": -0.62, "optB88-vdW": -0.33, "RPBE": -0.42, "range": "0.29 eV, 65% of their mean size (0.29 eV without RPBE)", "signs": "agree"}, "rates": {"about": "By transition-state theory, at kT/h over the highest in free energy of the top and the two sides, with no tunnelling, diffusion or count of equivalent paths. Where two fragments meet, a constant is per site, and is to be multiplied by both coverages. The adsorbate's atoms vibrate harmonically on a rigid slab, with imaginary modes and those under 50 cm⁻¹ raised to that, which understates the entropy of what is loosely bound.", "°C": [200, 300, 400], "forward": {"rev-vdW-DF2_zero_point_change_to_the_top_eV": -0.08, "rev-vdW-DF2_prefactor_over_the_top_at_300_°C_per_s": "8.4e+12", "log10_rate_constant_per_s": {"rev-vdW-DF2": [10.5, 11.0, 11.3], "r²SCAN+rVV10": [11.3, 11.7, 11.9], "optB88-vdW": [9.8, 10.4, 10.8], "RPBE": [11.1, 11.5, 11.7], "range": [1.5, 1.3, 1.1], "range_without_RPBE": [1.5, 1.3, 1.1]}}, "backward": {"rev-vdW-DF2_zero_point_change_to_the_top_eV": -0.04, "rev-vdW-DF2_prefactor_over_the_top_at_300_°C_per_s": "1.4e+13", "log10_rate_constant_per_s": {"rev-vdW-DF2": [5.8, 7.1, 8.1], "r²SCAN+rVV10": [4.6, 6.1, 7.2], "optB88-vdW": [6.2, 7.4, 8.3], "RPBE": [6.5, 7.7, 8.5], "range": [1.9, 1.6, 1.3], "range_without_RPBE": [1.6, 1.3, 1.1]}}}, "in_rev-vdW-DF2": {"apart": {"SiH2OCH(CH2N(CH3)2)(CH3)*": "N to 1 Si; O to 1 Si; Si to 1 Ni and 1 Si", "SiHOCH(CH2N(CH3)2)(CH3)*": "N to 1 Si; O to 1 Si; Si to 1 Ni and 3 Si", "H*": "H to 1 Si"}, "along_the_path": {"before": {"eV_against_the_top_on_the_structures_mesh": -0.14, "parting_Si20–H22_Å": 1.65, "bonded": "N to 1 Si; Si to 1 Ni and 1 Si; H to 1 Ni"}, "top": {"eV_against_the_top_on_the_structures_mesh": 0.0, "parting_Si20–H22_Å": 2.17, "bonded": "N to 1 Si; Si to 1 Ni and 1 Si; H to 1 Ni"}, "after": {"eV_against_the_top_on_the_structures_mesh": -0.02, "parting_Si20–H22_Å": 2.58, "bonded": "N to 1 Si; Si to 1 Ni and 1 Si; H to 1 Ni and 1 Si"}}, "at_the_top": {"bonds_to_the_slab_Å": {"N10–Si(s)": [2.12], "Si20–Ni(s)": [2.24], "Si20–Si(s)": [2.33], "H22–Ni(s)": [1.56]}, "own_bonds_Å": {"C1–C5": 1.52, "C5–C7": 1.52, "C7–N10": 1.51, "N10–C11": 1.49, "N10–C15": 1.5, "C5–O19": 1.43, "O19–Si20": 1.68, "Si20–H21": 1.49}, "bader_charge_e": -0.06, "bader_charges_e": {"C1": 0.02, "C5": 0.49, "C7": 0.27, "N10": -1.08, "C11": 0.27, "C15": 0.26, "O19": -1.34, "Si20": 1.66}, "work_function_eV": {"clean": 4.92, "with_it": 3.77}, "d_band_centre_of_the_bonded_atoms_when_clean_eV": -2.02, "largest_move_of_a_slab_atom_Å": 0.31, "wavenumbers_cm-1": "495i 62 83 91 101 147 176 208 216 241 244 263 285 305 318 344 346 422 466 506 528 533 563 700 796 805 877 898 942 963 994 1049 1073 1092 1127 1139 1173 1203 1271 1291 1344 1351 1365 1383 1397 1417 1420 1422 1431 1436 1440 1452 1566 2148 2854 2909 2928 2937 2939 2980 3009 3009 3014 3017 3037 3067", "structure_Å": "C1 0.00 0.00 3.10; H2 -1.00 0.34 2.78; H3 0.73 0.77 2.81; H4 0.00 -0.12 4.19; C5 0.32 -1.33 2.42; H6 0.30 -1.18 1.32; C7 1.72 -1.77 2.80; H8 2.41 -0.96 2.52; H9 1.78 -1.91 3.90; N10 2.27 -3.02 2.18; C11 1.62 -4.24 2.73; H12 0.59 -4.33 2.36; H13 2.19 -5.12 2.39; H14 1.61 -4.19 3.83; C15 3.71 -3.08 2.60; H16 3.75 -3.10 3.70; H17 4.17 -4.00 2.20; H18 4.24 -2.21 2.21; O19 -0.67 -2.29 2.79; Si20 -1.72 -3.02 1.71; H21 -2.61 -3.75 2.65; H22 -2.88 -1.27 1.21; Si(s) 2.27 -3.07 0.06; Si(s) -1.04 -4.27 -0.14; Ni(s) -2.60 -2.05 -0.11"}}, "doubts": ["Some of these results are doubtful; see the notes after them."], "notes_on_the_results": {"doubts": ["SiHOCH(CH2N(CH3)2)(CH3)* moves an atom of the slab by 1.09 Å, so it doesn't simply lie on the face as that was cut."]}, "run_times": ["a search for a fragment's poses with the learned potential PET-MAD (112 atoms): 1,180 s on 16 vCPUs (AMD EPYC).", "a search for a step's saddles with the learned potential PET-MAD (112 atoms): 939 s on 16 vCPUs (AMD EPYC).", "rev-vdW-DF2 search for a saddle and its ends in our DFT code, with the learned potential PET-MAD choosing the steps, 2 runs (112 atoms): 329 to 357 s each on 16 vCPUs (AMD EPYC, Intel Xeon).", "rev-vdW-DF2 relaxation of a slab in our DFT code (90 atoms): 40 s on 16 vCPUs (AMD EPYC).", "rev-vdW-DF2 single point on a slab in our DFT code, with a search for lower electronic states, 3 runs (90 to 112 atoms): 27 to 483 s each on 16 vCPUs (AMD EPYC, Intel Xeon).", "r²SCAN+rVV10 single point on a slab in our DFT code, with a search for lower electronic states, 2 runs (90 to 112 atoms): 126 to 721 s each on 16 vCPUs (AMD EPYC).", "optB88-vdW single point on a slab in our DFT code, with a search for lower electronic states, 2 runs (90 to 112 atoms): 44 to 75 s each on 16 vCPUs (AMD EPYC).", "RPBE single point on a slab in our DFT code, with a search for lower electronic states, 2 runs (90 to 112 atoms): 29 to 65 s each on 16 vCPUs (AMD EPYC).", "searches for saddles and their ends with a learned potential, and not DFT (112 atoms): 18 s on one shared H100.", "rev-vdW-DF2 force constants of an adsorbate by finite differences in our DFT code, 4 runs (112 atoms): 455 to 920 s each on 16 vCPUs (AMD EPYC, Intel Xeon)."]}